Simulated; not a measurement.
{"formula": "Sr3In2Ge", "space_group": "Cmcm", "property": "surface energy and work function", "of": {"face": "(0 0 1)", "termination": "In, with Sr at 0.12 Å beneath it as cut"}, "method": {"name": "r²SCAN on a slab", "program": "dft", "known_error": "In our r²SCAN tests, work functions were 0.2 eV too low on average and up to 0.7 (37 faces of 16 crystals), and five elements' mean surface energies within 21% of measurement; compounds' are untested."}, "notes": ["The surface stress is rough: in our test on one face of a metal, it went from 0.8 to 1.9 N/m with the mesh and the thickness.", "The cut breaks 13.7 Sr–In (3.54 Å) and 3.4 In–In (2.99 Å) bonds per nm², for the two new faces together.", "The slab is bare and stoichiometric. A learned potential (PET-OMat) chose its cut and starting positions, from which r²SCAN relaxed it. A reconstruction may have been missed, and no other thickness was tried."], "values": {"surface_energy_J_per_m2": 0.71, "work_function_eV": 3.1, "tensile_surface_stress_averaged_over_directions_N_per_m": 0.0, "outer_atoms_move_out_from_slab_middle_A": {"In": -0.14}}, "structure": {"cell": {"a": 4.738, "b": 12.307, "c": 13.867}, "sites": [["Sr", "4c", 0, 0.1457, 0.25], ["Sr", "8f", 0, 0.137, 0.5949], ["In", "8f", 0, 0.4264, 0.586], ["Ge", "4c", 0, 0.4358, 0.25]], "relaxed_in": "r²SCAN", "starting_structure": "a calculated one, made by putting other elements into a structure from the Materials Project or the Crystallography Open Database and relaxing it with the learned potential PET-OMat", "slab": {"atoms": 12, "thickness_A": 13.9, "surface_cell": {"a": 4.74, "b": 6.59, "gamma": 68.9}}}, "ground_state": {"method": "r²SCAN", "program": "dft", "energy_above_hull_meV_per_atom": 18, "magnetic_order": "none"}, "run_times": {"this_property": ["The learned potential PET-OMat, first guess at the structure, which DFT may not use (12 atoms): 12 s on 4 vCPUs (AMD EPYC).", "The learned potential PET-OMat, screening and relaxations of candidate slabs, 3 runs (at most 112 atoms): from 31 s (1 face) to 3.4 min (14 faces) on 16 vCPUs, summing to 4.8 min.", "r²SCAN relaxation in a fixed cell, 4 runs (cell with vacuum): from 23 s (12 atoms, 64 k-points, 4 steps) to 2.1 min (24 atoms, 24 k-points, 5 steps) on 16 vCPUs, summing to 4.2 min.", "r²SCAN single point, 6 runs: from 10 s (12 atoms, 144 k-points, cell with vacuum) to 1.9 min (24 atoms, 48 k-points, cell with vacuum) on 16 vCPUs, summing to 4.7 min.", "r²SCAN single point (12 atoms, 528 k-points): 85 s on 4 vCPUs (Intel Xeon 6975P-C).", "Together these used 3.8 vCPU-hours.", "These runs were for 4 cuts of its faces together."]}}